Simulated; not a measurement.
{"material": "amorphous B₀.₈Sn₀.₂O₁.₆ on 4H-SiC", "family": "amorphous insulators on GaN and silicon carbide", "design": {"channel": "4H-SiC", "host": "B", "guest": "Sn", "share": 0.2, "nitrogen": 0}, "what": "one cell of amorphous B₀.₈Sn₀.₂O₁.₆", "formula": "Sn10B40O80", "method": "Quenched from the melt with the learned potential PET-MAD, which also gave the vibrations, and relaxed with its cell in r²SCAN (our DFT code). The gap with vibrations is from one snapshot, so its difference from the gap at rest is noisy. A gap is at Γ. It passes over one filled level for every 20 anions, and up to as many empty ones that are spread over fewer than ten atoms. The optical permittivity is from r²SCAN in VASP.", "check_against_measurements": {"summary": "Barriers for holes were compared with 18 photoemission values from three groups, mostly of simple oxides on GaN. A change of insulator within one group's values was 0.63 eV off, against 1.03 eV for predicting no change, but among the metal oxides alone it was hardly better than predicting no change. Barriers for electrons failed the same check (1.6 eV off, no better than no change), and oxynitrides, the interface's own dipole and the other properties are unchecked.", "properties": {"barrier for holes": {"bar": "missed, with an error in a change of 0.63 eV, where 0.5 was allowed and predicting no change gives 1.03", "least_change_taken_as_resolved": "0.65 eV"}}, "failed": {"barrier for electrons": "an error in a change of 1.63 eV, against a bar of 0.50 and 1.60 for predicting no change"}}, "known_limit": "Against 12 measured cases on GaN and SiC, ten of this method's conduction edges were within about 0.8 eV, as often high as low. MgO's was about 3 eV too low, and that of an oxide of Al and Ti 1.5 eV too high. So a change in the barrier for electrons between insulators was no better than predicting none.", "caveats": ["By our own rule, a cell is partly crystallised if its cations' strongest Bragg peak is over half a perfect crystal's. Glassy ones have 0.15 to 0.4 of it, and some lie between.", "The hybrid's gaps of these glasses can miss those of real films by about 2 eV either way. Silica's is 9.9 eV against a measured 8.9 (Afanas'ev and Stesmans, 2000), and MgO's barriers on GaN are 2.3 eV for holes and 0.1 for electrons, against a measured 1.2 and 2.8 (Supardan and colleagues, 2019)."], "quench_ps": 15.0, "partly_crystallised": false, "density_g_cm3": 2.728, "optical_permittivity_zz": 2.354, "gap_ev": {"r2scan": 3.905, "hse06": 5.11, "dielectric_dependent_pbe0": 7.741, "dielectric_dependent_pbe0_with_vibrations": 7.094}, "cations": {"B": {"anions_around": 3.025, "median_bond_angstrom": 1.372}, "Sn": {"anions_around": 5.4, "median_bond_angstrom": 2.011}}, "largest_force_left_ev_angstrom": 0.22, "structure_from_learned_potential": {"lattice_angstrom": [[12.294, 0.0, 0.0], [0.0, 12.294, 0.0], [0.0, 0.0, 12.294]], "sites_fractional": [["O", 0.5144, 0.1509, 0.4692], ["O", 0.0692, 0.4855, 0.7985], ["B", 0.7364, 0.8558, 0.6215], ["O", 0.6077, 0.1127, 0.9921], ["O", 0.706, 0.2921, 0.713], ["B", 0.4711, 0.2006, 0.3781], ["O", 0.1557, 0.9279, 0.1889], ["O", 0.6093, 0.6652, 0.9125], ["O", 0.7568, 0.8338, 0.3194], ["B", 0.2959, 0.3291, 0.9688], ["O", 0.3435, 0.41, 0.3541], ["B", 0.5572, 0.2041, 0.9519], ["O", 0.516, 0.8876, 0.4261], ["B", 0.1819, 0.6175, 0.2311], ["O", 0.6851, 0.915, 0.6986], ["B", 0.999, 0.6957, 0.5939], ["O", 0.4948, 0.2084, 0.8602], ["B", 0.0742, 0.9535, 0.1239], ["B", 0.6979, 0.6785, 0.5213], ["O", 0.4004, 0.141, 0.3168], ["B", 0.6982, 0.0551, 0.3475], ["B", 0.5952, 0.9065, 0.7643], ["B", 0.3096, 0.6667, 0.8148], ["B", 0.1673, 0.3656, 0.5435], ["O", 0.3034, 0.7696, 0.8573], ["O", 0.4245, 0.74, 0.5029], ["B", 0.0379, 0.7713, 0.0607], ["O", 0.3401, 0.4227, 0.9304], ["O", 0.8113, 0.3081, 0.0649], ["Sn", 0.9004, 0.2703, 0.9392], ["B", 0.4398, 0.3847, 0.3028], ["O", 0.2064, 0.1347, 0.0962], ["O", 0.7268, 0.3956, 0.2091], ["O", 0.7955, 0.0184, 0.3071], ["O", 0.3463, 0.2631, 0.0425], ["O", 0.416, 0.9909, 0.6343], ["O", 0.143, 0.5348, 0.9749], ["O", 0.8381, 0.8802, 0.5895], ["B", 0.4059, 0.5101, 0.9216], ["B", 0.1754, 0.4935, 0.0767], ["Sn", 0.9351, 0.0582, 0.7822], ["Sn", 0.5969, 0.4089, 0.1134], ["O", 0.0626, 0.3822, 0.5784], ["Sn", 0.8588, 0.5023, 0.4929], ["O", 0.9904, 0.988, 0.6492], ["B", 0.6154, 0.1348, 0.5143], ["B", 0.4033, 0.9786, 0.0224], ["O", 0.5562, 0.8081, 0.7997], ["O", 0.0223, 0.3895, 0.9586], ["O", 0.2284, 0.5564, 0.1496], ["O", 0.6093, 0.0446, 0.2824], ["O", 0.846, 0.3799, 0.8272], ["O", 0.848, 0.6672, 0.2798], ["O", 0.9069, 0.6476, 0.5595], ["B", 0.7194, 0.1862, 0.6851], ["Sn", 0.2675, 0.8092, 0.1642], ["O", 0.5893, 0.6366, 0.7214], ["O", 0.802, 0.1208, 0.7076], ["O", 0.8495, 0.4084, 0.6408], ["O", 0.1386, 0.74, 0.0793], ["O", 0.8344, 0.9027, 0.1548], ["O", 0.3546, 0.7368, 0.0443], ["Sn", 0.8483, 0.9573, 0.0036], ["O", 0.1927, 0.3019, 0.935], ["B", 0.3456, 0.6623, 0.505], ["B", 0.1917, 0.6542, 0.6354], ["Sn", 0.4613, 0.9914, 0.316], ["O", 0.2985, 0.0769, 0.8214], ["B", 0.7963, 0.9189, 0.2555], ["O", 0.2185, 0.4522, 0.4953], ["O", 0.3689, 0.2208, 0.6562], ["B", 0.7677, 0.3872, 0.7334], ["O", 0.3866, 0.0816, 0.0611], ["O", 0.9903, 0.2252, 0.7966], ["O", 0.077, 0.5967, 0.2653], ["O", 0.3173, 0.9141, 0.987], ["O", 0.6255, 0.1471, 0.6245], ["O", 0.5511, 0.9989, 0.8035], ["O", 0.2751, 0.0897, 0.5415], ["O", 0.4726, 0.4351, 0.2112], ["Sn", 0.4509, 0.1092, 0.742], ["O", 0.0837, 0.6342, 0.6325], ["B", 0.3121, 0.4731, 0.4392], ["B", 0.11, 0.3258, 0.0152], ["B", 0.9464, 0.8932, 0.6142], ["B", 0.5952, 0.5789, 0.9775], ["O", 0.244, 0.6845, 0.5427], ["O", 0.1536, 0.3886, 0.1026], ["O", 0.0457, 0.2322, 0.049], ["O", 0.6807, 0.7713, 0.5747], ["O", 0.8737, 0.1112, 0.9368], ["B", 0.3417, 0.0016, 0.5552], ["B", 0.0791, 0.4743, 0.9058], ["O", 0.6973, 0.48, 0.747], ["B", 0.2897, 0.1922, 0.5857], ["O", 0.5017, 0.5123, 0.9797], ["O", 0.0158, 0.8841, 0.054], ["B", 0.3102, 0.1601, 0.0662], ["O", 0.2506, 0.6363, 0.7277], ["O", 0.2136, 0.2667, 0.5527], ["O", 0.0996, 0.0424, 0.8515], ["B", 0.4262, 0.8463, 0.4747], ["B", 0.6621, 0.5612, 0.6851], ["O", 0.9077, 0.4486, 0.1558], ["B", 0.7747, 0.7263, 0.3346], ["O", 0.5011, 0.3035, 0.351], ["O", 0.242, 0.6983, 0.2779], ["Sn", 0.9446, 0.5994, 0.1783], ["O", 0.6666, 0.5448, 0.0536], ["O", 0.7187, 0.6678, 0.4134], ["Sn", 0.9868, 0.3702, 0.7197], ["O", 0.3918, 0.898, 0.2129], ["B", 0.8163, 0.3859, 0.1438], ["O", 0.0147, 0.8063, 0.5992], ["O", 0.3846, 0.5949, 0.8556], ["O", 0.3741, 0.562, 0.4659], ["B", 0.5839, 0.7024, 0.8107], ["O", 0.8974, 0.9179, 0.8574], ["O", 0.9502, 0.7018, 0.0556], ["B", 0.3314, 0.8023, 0.9603], ["B", 0.1991, 0.059, 0.8332], ["O", 0.5777, 0.3006, 0.003], ["O", 0.6963, 0.5767, 0.5757], ["O", 0.0313, 0.0575, 0.116], ["B", 0.6012, 0.0013, 0.99], ["O", 0.6998, 0.1024, 0.45], ["O", 0.3356, 0.9172, 0.4787], ["O", 0.5063, 0.9437, 0.01], ["O", 0.6914, 0.9388, 0.9839], ["B", 0.0973, 0.1416, 0.0877]]}, "structure_after_r2scan": {"lattice_angstrom": [[12.417, -0.772, -0.31], [-0.772, 12.395, 0.101], [-0.31, 0.101, 11.519]], "sites_fractional": [["O", 0.5291, 0.1102, 0.4347], ["O", 0.0627, 0.4927, 0.7636], ["B", 0.7079, 0.8473, 0.6311], ["O", 0.6093, 0.1194, 0.9711], ["O", 0.6735, 0.3056, 0.7154], ["B", 0.5008, 0.1939, 0.3596], ["O", 0.131, 0.9637, 0.2172], ["O", 0.6313, 0.6767, 0.9616], ["O", 0.8408, 0.789, 0.2722], ["B", 0.2974, 0.3387, 0.9358], ["O", 0.3468, 0.3824, 0.3565], ["B", 0.552, 0.2013, 0.9276], ["O", 0.4984, 0.8759, 0.3683], ["B", 0.2326, 0.6174, 0.2215], ["O", 0.6641, 0.9131, 0.6998], ["B", 0.0367, 0.7497, 0.6322], ["O", 0.4856, 0.1937, 0.8304], ["B", 0.0546, 0.96, 0.1323], ["B", 0.6994, 0.695, 0.5303], ["O", 0.4722, 0.1581, 0.2508], ["B", 0.7143, 0.0057, 0.3818], ["B", 0.5764, 0.9003, 0.7725], ["B", 0.3188, 0.6746, 0.8308], ["B", 0.1599, 0.3181, 0.5219], ["O", 0.2719, 0.7531, 0.8779], ["O", 0.4073, 0.7357, 0.4778], ["B", 0.0012, 0.7659, 0.1295], ["O", 0.3442, 0.437, 0.8967], ["O", 0.8208, 0.3399, 0.0625], ["Sn", 0.9044, 0.287, 0.9431], ["B", 0.445, 0.3643, 0.3186], ["O", 0.2035, 0.1356, 0.0637], ["O", 0.7315, 0.3668, 0.2307], ["O", 0.7881, 0.9309, 0.3815], ["O", 0.3499, 0.2687, 0.0023], ["O", 0.3915, 0.9684, 0.588], ["O", 0.1667, 0.5501, 0.9404], ["O", 0.8154, 0.8316, 0.6274], ["B", 0.4187, 0.5237, 0.9206], ["B", 0.2072, 0.5142, 0.0481], ["Sn", 0.9078, 0.0804, 0.7786], ["Sn", 0.604, 0.3817, 0.121], ["O", 0.0596, 0.317, 0.5659], ["Sn", 0.8612, 0.5639, 0.5188], ["O", 0.9181, 0.0081, 0.6309], ["B", 0.6128, 0.0997, 0.5163], ["B", 0.3914, 0.9802, 0.0593], ["O", 0.5602, 0.8064, 0.8381], ["O", 0.0337, 0.4047, 0.9491], ["O", 0.2684, 0.5893, 0.1171], ["O", 0.6638, 0.0336, 0.2818], ["O", 0.8429, 0.3815, 0.8102], ["O", 0.8985, 0.6234, 0.353], ["O", 0.9669, 0.6571, 0.6042], ["B", 0.6934, 0.2013, 0.6873], ["Sn", 0.2255, 0.8457, 0.2208], ["O", 0.6195, 0.6532, 0.7566], ["O", 0.7857, 0.1621, 0.7096], ["O", 0.8631, 0.4189, 0.572], ["O", 0.0647, 0.7518, 0.2302], ["O", 0.8484, 0.9682, 0.1913], ["O", 0.2021, 0.8022, 0.0542], ["Sn", 0.8405, 0.9824, 0.0206], ["O", 0.1881, 0.3139, 0.9079], ["B", 0.3279, 0.6484, 0.4789], ["B", 0.2194, 0.6794, 0.6387], ["Sn", 0.5042, 0.0034, 0.2625], ["O", 0.2712, 0.0408, 0.7863], ["B", 0.8227, 0.8994, 0.2782], ["O", 0.217, 0.4162, 0.4937], ["O", 0.3524, 0.1873, 0.6139], ["B", 0.7392, 0.3886, 0.764], ["O", 0.3766, 0.089, 0.0278], ["O", 0.9803, 0.2398, 0.794], ["O", 0.1442, 0.5529, 0.2662], ["O", 0.3586, 0.9029, 0.9751], ["O", 0.6046, 0.1468, 0.6212], ["O", 0.5165, 0.9795, 0.789], ["O", 0.2639, 0.06, 0.4703], ["O", 0.4819, 0.4036, 0.2162], ["Sn", 0.4237, 0.0824, 0.7161], ["O", 0.1395, 0.7378, 0.6687], ["B", 0.3049, 0.4488, 0.4303], ["B", 0.1245, 0.3402, 0.9998], ["B", 0.9135, 0.8995, 0.6313], ["B", 0.6083, 0.5769, 0.0109], ["O", 0.2294, 0.6572, 0.5245], ["O", 0.1849, 0.4095, 0.0838], ["O", 0.0555, 0.2438, 0.0449], ["O", 0.6435, 0.7747, 0.5558], ["O", 0.8536, 0.1316, 0.9432], ["B", 0.3231, 0.9767, 0.495], ["B", 0.0876, 0.4865, 0.8779], ["O", 0.7024, 0.4889, 0.7694], ["B", 0.2734, 0.1571, 0.5316], ["O", 0.5133, 0.5088, 0.9822], ["O", 0.9923, 0.8684, 0.0841], ["B", 0.3095, 0.1638, 0.0324], ["O", 0.2943, 0.6451, 0.7174], ["O", 0.1947, 0.2211, 0.5012], ["O", 0.0769, 0.0597, 0.821], ["B", 0.4085, 0.8321, 0.4212], ["B", 0.6767, 0.5791, 0.7176], ["O", 0.92, 0.4362, 0.2225], ["B", 0.8306, 0.706, 0.3454], ["O", 0.5026, 0.2977, 0.392], ["O", 0.2797, 0.7099, 0.2755], ["Sn", 0.9988, 0.5811, 0.2189], ["O", 0.6741, 0.5328, 0.0895], ["O", 0.7549, 0.6801, 0.431], ["Sn", 0.9756, 0.3664, 0.686], ["O", 0.356, 0.9512, 0.1811], ["B", 0.8259, 0.3818, 0.1723], ["O", 0.007, 0.8515, 0.6294], ["O", 0.4011, 0.6259, 0.8894], ["O", 0.3551, 0.5536, 0.4376], ["B", 0.6007, 0.7122, 0.8541], ["O", 0.8739, 0.9399, 0.8668], ["O", 0.9453, 0.6714, 0.0877], ["B", 0.2783, 0.8188, 0.973], ["B", 0.1733, 0.051, 0.7996], ["O", 0.5795, 0.3026, 0.9772], ["O", 0.7165, 0.6029, 0.602], ["O", 0.0233, 0.0553, 0.0806], ["B", 0.6037, 0.0193, 0.0197], ["O", 0.6956, 0.0445, 0.4904], ["O", 0.3153, 0.8914, 0.4117], ["O", 0.5149, 0.9804, 0.0874], ["O", 0.682, 0.9537, 0.0177], ["B", 0.0981, 0.1468, 0.0623]]}, "run_times": ["r²SCAN and HSE06 on the channel's crystal in our DFT code (8 atoms): 8 s on 16 vCPUs (Intel Xeon).", "melt, quench and vibrations of the glass with PET-MAD, 6 runs (130 atoms): 2,606 to 3,241 s each on 4 vCPUs (AMD EPYC).", "r²SCAN relaxation of the glass in our DFT code, 6 runs (130 atoms): 393 to 1,575 s each on 16 vCPUs (Intel Xeon).", "levels of the glass in our DFT code, once with HSE06 and twice with dielectric-dependent PBE0, 6 runs (130 atoms): 357 to 1,425 s each on 16 vCPUs (Intel Xeon).", "melt and quench of the insulator on the channel with PET-MAD, 10 runs (297 atoms): 639 to 1,884 s each on 16 vCPUs (AMD EPYC, Intel Xeon).", "r²SCAN relaxation of the stack in our DFT code, 10 runs (393 atoms): 293 to 904 s each on 16 vCPUs (Intel Xeon)."]}